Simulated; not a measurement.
{"formula": "Li2BiS3", "space_group": "P-1", "property": "band gap", "method": {"name": "HSE06, without phonons or spin–orbit coupling, but for the values that name the coupling", "program": "dft", "known_error": "In our tests on 56 compounds of Tl, Pb or Bi, HSE06 without spin–orbit coupling missed the measured gap by 0.5 eV on average, and was usually too wide."}, "notes": ["HSE06's band edges were sought on its k-mesh, at points where the ground state's bands lie at or near their edges, and where its own levels pointed to a narrower gap. So a place that symmetry doesn't fix is usually taken from those bands, and is only rough.", "The change that spin–orbit coupling makes to the gap is from HSE06 made self-consistent with it.", "In our tests on 16 gaps under 4 eV, HSE06 with the coupling was 0.2 eV narrower than measured on average, and it can be 1 eV narrower in an ionic crystal.", "Coordinates of k are in the reciprocal axes of the conventional cell."], "caution": "The crystal's structure or ground state is in some doubt; see the notes after the results.", "values": {"band_gap_eV": 2.02, "gap_type": "indirect", "valence_top_at": "near k = (0.31, 0.05, 0.28)", "conduction_bottom_at": "zone-boundary point k = (0.5, 0, 0)", "least_direct_gap_eV": 2.12, "least_direct_gap_at": "near k = (0.44, 0.17, 0.32)", "band_gap_with_spin_orbit_eV": 1.77, "least_direct_gap_with_spin_orbit_eV": 1.87}, "structure": {"cell": {"a": 5.88, "b": 6.78, "c": 7.365, "alpha": 78.26, "beta": 69.19, "gamma": 73.48}, "sites": [["Li", "2i", 0.1006, 0.115, 0.2956], ["Li", "2i", 0.2353, 0.6963, 0.0369], ["Bi", "2i", 0.3246, 0.2766, 0.5912], ["S", "2i", 0.1165, 0.7427, 0.3785], ["S", "2i", 0.1542, 0.3731, -0.002], ["S", "2i", 0.4467, 0.9002, 0.7521]], "relaxed_in": "r²SCAN", "starting_structure": "a calculated one from the Alexandria database"}, "ground_state": {"method": "r²SCAN", "program": "dft", "energy_above_hull_meV_per_atom": 46, "band_gap_eV": 1.61, "band_gap_with_spin_orbit_eV": 1.34, "magnetic_order": "none"}, "notes_on_the_results": {"notes": ["The remaining notes are on the crystal's structure and ground state.", "Learned potentials relaxed some other structures of this formula and put them higher, and DFT didn't calculate them, so one may still be lower."]}, "run_times": {"this_property": ["HSE06 single point with band energies, 2 runs (12 atoms): 12 s (18 k-points, bands at 4 k-points) and 15 s (36 k-points, bands at 10 k-points) on 16 vCPUs (AMD EPYC).", "HSE06+SOC single point with band energies (12 atoms, 18 k-points, bands at 4 k-points): 71 s on 16 vCPUs (AMD EPYC).", "Together these used 26 vCPU-minutes."]}}